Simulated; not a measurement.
{"series": "Core levels after adsorption of SiMe2(NMe2)2 on hydroxylated SiO₂", "what_changes": "its form and face", "about": "These values are gathered from the members' own records, and the series may have further members that aren't given here. A pair of members is compared in the methods that have both. The methods disagree on it if two put it in opposite orders, each by more than any stated margin, and it's otherwise too close to tell if one is within that margin. Signs are counted likewise. A percentage is null where the mean size is within the margin. Agreement between methods doesn't show that they're right.", "quantities": [{"quantity": "Si 2p3/2 binding energy from the clean face's vacuum level, in eV", "methods_and_checks": ["Plane-wave PAW DFT in VASP 6.6.1, as the difference of total energies with and without a core hole, corrected on a surface for the hole's periodic images. Each functional takes the same structure, which r²SCAN+rVV10 in our DFT code relaxed, mostly from a learned potential's proposal. Each element's binding energies are tied to one measured line, so the functionals' agreement on their size shows little, and it's their changes between members that test them. The runs have a frozen core, and on our test molecules r²SCAN's 2p shifts of Al, Si, P and S were on average 6 to 7% larger than all-electron PySCF's, by up to 0.6 eV, and some metals' were off by as large a share or more. A small shift whose initial- and final-state parts nearly cancel can be off by a larger one. A member with unlike atoms of an element gives the sort that its note names. Unless the quantity names an element, that atom can be of another element from one member to the next, as the one that binds comes first. Outside metals each face has its own zero, its vacuum level, so a change of binding energy between faces includes that of their potentials, and spectra wouldn't show it as it stands. Members can differ in their site and coverage, and their own records have the known errors."], "members": [{"member": "α-cristobalite SiO₂(101) with 4.9 single silanols per nm²", "note": "2p3/2 of Si in SiMe2(NMe2)2 (which has no bond to the surface), bonded to 2 N and 2 C; its sort is unchecked against measurements", "r²SCAN": 106.47, "HSE06": 106.5, "PBEsol": 106.4}, {"member": "amorphous SiO₂ with 4.1 OH per nm²", "note": "2p3/2 of Si in SiMe2(NMe2)2 (which has no bond to the surface), bonded to 2 N and 2 C; its sort is unchecked against measurements", "r²SCAN": 106.87, "HSE06": 106.91, "PBEsol": 106.81}], "agreement": {"margin": 0.1, "all methods": {"on_each_member's_sign": {"agree": 2, "disagree": 0}, "on_each_pair's_order": {"agree": 1, "disagree": 0}}, "HSE06 against r²SCAN": {"on_each_member's_sign": {"agree": 2, "disagree": 0}, "on_each_pair's_order": {"agree": 1, "disagree": 0}, "mean_difference": 0.035, "mean_absolute_difference_as_percent_of_the_mean_size": 0.0, "mean_absolute_difference_in_changes_between_members_as_percent_of_their_mean_size": 2.5}, "PBEsol against r²SCAN": {"on_each_member's_sign": {"agree": 2, "disagree": 0}, "on_each_pair's_order": {"agree": 1, "disagree": 0}, "mean_difference": -0.065, "mean_absolute_difference_as_percent_of_the_mean_size": 0.1, "mean_absolute_difference_in_changes_between_members_as_percent_of_their_mean_size": 2.5}}}, {"quantity": "shift from free SiMe2(NMe2)2's Si bonded to 2 N and 2 C, in eV", "methods_and_checks": ["Plane-wave PAW DFT in VASP 6.6.1, as the difference of total energies with and without a core hole, corrected on a surface for the hole's periodic images. Each functional takes the same structure, which r²SCAN+rVV10 in our DFT code relaxed, mostly from a learned potential's proposal. Each element's binding energies are tied to one measured line, so the functionals' agreement on their size shows little, and it's their changes between members that test them. The runs have a frozen core, and on our test molecules r²SCAN's 2p shifts of Al, Si, P and S were on average 6 to 7% larger than all-electron PySCF's, by up to 0.6 eV, and some metals' were off by as large a share or more. A small shift whose initial- and final-state parts nearly cancel can be off by a larger one. A member with unlike atoms of an element gives the sort that its note names. Unless the quantity names an element, that atom can be of another element from one member to the next, as the one that binds comes first. Outside metals each face has its own zero, its vacuum level, so a change of binding energy between faces includes that of their potentials, and spectra wouldn't show it as it stands. Members can differ in their site and coverage, and their own records have the known errors."], "members": [{"member": "α-cristobalite SiO₂(101) with 4.9 single silanols per nm²", "note": "2p3/2 of Si in SiMe2(NMe2)2 (which has no bond to the surface), bonded to 2 N and 2 C; counted from free SiMe2(NMe2)2's Si bonded to 2 N and 2 C; its sort is unchecked against measurements", "r²SCAN": 0.53, "HSE06": 0.53, "PBEsol": 0.5}, {"member": "amorphous SiO₂ with 4.1 OH per nm²", "note": "2p3/2 of Si in SiMe2(NMe2)2 (which has no bond to the surface), bonded to 2 N and 2 C; counted from free SiMe2(NMe2)2's Si bonded to 2 N and 2 C; its sort is unchecked against measurements", "r²SCAN": 0.93, "HSE06": 0.94, "PBEsol": 0.91}], "agreement": {"margin": 0.1, "all methods": {"on_each_member's_sign": {"agree": 2, "disagree": 0}, "on_each_pair's_order": {"agree": 1, "disagree": 0}}, "HSE06 against r²SCAN": {"on_each_member's_sign": {"agree": 2, "disagree": 0}, "on_each_pair's_order": {"agree": 1, "disagree": 0}, "mean_difference": 0.005, "mean_absolute_difference_as_percent_of_the_mean_size": 0.7, "mean_absolute_difference_in_changes_between_members_as_percent_of_their_mean_size": 2.5}, "PBEsol against r²SCAN": {"on_each_member's_sign": {"agree": 2, "disagree": 0}, "on_each_pair's_order": {"agree": 1, "disagree": 0}, "mean_difference": -0.025, "mean_absolute_difference_as_percent_of_the_mean_size": 3.4, "mean_absolute_difference_in_changes_between_members_as_percent_of_their_mean_size": 2.5}}}, {"quantity": "N 1s binding energy from the clean face's vacuum level, in eV", "methods_and_checks": ["Plane-wave PAW DFT in VASP 6.6.1, as the difference of total energies with and without a core hole, corrected on a surface for the hole's periodic images. Each functional takes the same structure, which r²SCAN+rVV10 in our DFT code relaxed, mostly from a learned potential's proposal. Each element's binding energies are tied to one measured line, so the functionals' agreement on their size shows little, and it's their changes between members that test them. The runs have a frozen core, and on our test molecules r²SCAN's 2p shifts of Al, Si, P and S were on average 6 to 7% larger than all-electron PySCF's, by up to 0.6 eV, and some metals' were off by as large a share or more. A small shift whose initial- and final-state parts nearly cancel can be off by a larger one. A member with unlike atoms of an element gives the sort that its note names. Unless the quantity names an element, that atom can be of another element from one member to the next, as the one that binds comes first. Outside metals each face has its own zero, its vacuum level, so a change of binding energy between faces includes that of their potentials, and spectra wouldn't show it as it stands. Members can differ in their site and coverage, and their own records have the known errors."], "members": [{"member": "α-cristobalite SiO₂(101) with 4.9 single silanols per nm²", "note": "1s of N in SiMe2(NMe2)2 (which has no bond to the surface), bonded to 2 C and Si; the mean of 1 at 403.93 and 1 at 404.42 in r²SCAN; its sort is unchecked against measurements", "r²SCAN": 404.18, "HSE06": 404.21, "PBEsol": 404.29}, {"member": "amorphous SiO₂ with 4.1 OH per nm²", "note": "1s of N in SiMe2(NMe2)2 (which has no bond to the surface), bonded to 2 C and Si; its sort is unchecked against measurements", "r²SCAN": 404.67, "HSE06": 404.72, "PBEsol": 404.81}], "agreement": {"margin": 0.1, "all methods": {"on_each_member's_sign": {"agree": 2, "disagree": 0}, "on_each_pair's_order": {"agree": 1, "disagree": 0}}, "HSE06 against r²SCAN": {"on_each_member's_sign": {"agree": 2, "disagree": 0}, "on_each_pair's_order": {"agree": 1, "disagree": 0}, "mean_difference": 0.04, "mean_absolute_difference_as_percent_of_the_mean_size": 0.0, "mean_absolute_difference_in_changes_between_members_as_percent_of_their_mean_size": 4.1}, "PBEsol against r²SCAN": {"on_each_member's_sign": {"agree": 2, "disagree": 0}, "on_each_pair's_order": {"agree": 1, "disagree": 0}, "mean_difference": 0.125, "mean_absolute_difference_as_percent_of_the_mean_size": 0.0, "mean_absolute_difference_in_changes_between_members_as_percent_of_their_mean_size": 6.1}}}, {"quantity": "shift from free SiMe2(NMe2)2's N bonded to 2 C and Si, in eV", "methods_and_checks": ["Plane-wave PAW DFT in VASP 6.6.1, as the difference of total energies with and without a core hole, corrected on a surface for the hole's periodic images. Each functional takes the same structure, which r²SCAN+rVV10 in our DFT code relaxed, mostly from a learned potential's proposal. Each element's binding energies are tied to one measured line, so the functionals' agreement on their size shows little, and it's their changes between members that test them. The runs have a frozen core, and on our test molecules r²SCAN's 2p shifts of Al, Si, P and S were on average 6 to 7% larger than all-electron PySCF's, by up to 0.6 eV, and some metals' were off by as large a share or more. A small shift whose initial- and final-state parts nearly cancel can be off by a larger one. A member with unlike atoms of an element gives the sort that its note names. Unless the quantity names an element, that atom can be of another element from one member to the next, as the one that binds comes first. Outside metals each face has its own zero, its vacuum level, so a change of binding energy between faces includes that of their potentials, and spectra wouldn't show it as it stands. Members can differ in their site and coverage, and their own records have the known errors."], "members": [{"member": "α-cristobalite SiO₂(101) with 4.9 single silanols per nm²", "note": "1s of N in SiMe2(NMe2)2 (which has no bond to the surface), bonded to 2 C and Si; the mean of 1 at 0.28 and 1 at 0.77 in r²SCAN; counted from free SiMe2(NMe2)2's N bonded to 2 C and Si; its sort is unchecked against measurements", "r²SCAN": 0.52, "HSE06": 0.53, "PBEsol": 0.48}, {"member": "amorphous SiO₂ with 4.1 OH per nm²", "note": "1s of N in SiMe2(NMe2)2 (which has no bond to the surface), bonded to 2 C and Si; counted from free SiMe2(NMe2)2's N bonded to 2 C and Si; its sort is unchecked against measurements", "r²SCAN": 1.02, "HSE06": 1.04, "PBEsol": 0.99}], "agreement": {"margin": 0.1, "all methods": {"on_each_member's_sign": {"agree": 2, "disagree": 0}, "on_each_pair's_order": {"agree": 1, "disagree": 0}}, "HSE06 against r²SCAN": {"on_each_member's_sign": {"agree": 2, "disagree": 0}, "on_each_pair's_order": {"agree": 1, "disagree": 0}, "mean_difference": 0.015, "mean_absolute_difference_as_percent_of_the_mean_size": 1.9, "mean_absolute_difference_in_changes_between_members_as_percent_of_their_mean_size": 2.0}, "PBEsol against r²SCAN": {"on_each_member's_sign": {"agree": 2, "disagree": 0}, "on_each_pair's_order": {"agree": 1, "disagree": 0}, "mean_difference": -0.035, "mean_absolute_difference_as_percent_of_the_mean_size": 4.5, "mean_absolute_difference_in_changes_between_members_as_percent_of_their_mean_size": 2.0}}}, {"quantity": "C 1s binding energy from the clean face's vacuum level, in eV", "methods_and_checks": ["Plane-wave PAW DFT in VASP 6.6.1, as the difference of total energies with and without a core hole, corrected on a surface for the hole's periodic images. Each functional takes the same structure, which r²SCAN+rVV10 in our DFT code relaxed, mostly from a learned potential's proposal. Each element's binding energies are tied to one measured line, so the functionals' agreement on their size shows little, and it's their changes between members that test them. The runs have a frozen core, and on our test molecules r²SCAN's 2p shifts of Al, Si, P and S were on average 6 to 7% larger than all-electron PySCF's, by up to 0.6 eV, and some metals' were off by as large a share or more. A small shift whose initial- and final-state parts nearly cancel can be off by a larger one. A member with unlike atoms of an element gives the sort that its note names. Unless the quantity names an element, that atom can be of another element from one member to the next, as the one that binds comes first. Outside metals each face has its own zero, its vacuum level, so a change of binding energy between faces includes that of their potentials, and spectra wouldn't show it as it stands. Members can differ in their site and coverage, and their own records have the known errors."], "members": [{"member": "α-cristobalite SiO₂(101) with 4.9 single silanols per nm²", "note": "1s of C in SiMe2(NMe2)2 (which has no bond to the surface), bonded to 3 H and N; its sort is unchecked against measurements", "r²SCAN": 291.12, "HSE06": 291.13, "PBEsol": 291.06}, {"member": "amorphous SiO₂ with 4.1 OH per nm²", "note": "1s of C in SiMe2(NMe2)2 (which has no bond to the surface), bonded to 3 H and N; its sort is unchecked against measurements", "r²SCAN": 291.42, "HSE06": 291.44, "PBEsol": 291.36}], "agreement": {"margin": 0.1, "all methods": {"on_each_member's_sign": {"agree": 2, "disagree": 0}, "on_each_pair's_order": {"agree": 1, "disagree": 0}}, "HSE06 against r²SCAN": {"on_each_member's_sign": {"agree": 2, "disagree": 0}, "on_each_pair's_order": {"agree": 1, "disagree": 0}, "mean_difference": 0.015, "mean_absolute_difference_as_percent_of_the_mean_size": 0.0, "mean_absolute_difference_in_changes_between_members_as_percent_of_their_mean_size": 3.3}, "PBEsol against r²SCAN": {"on_each_member's_sign": {"agree": 2, "disagree": 0}, "on_each_pair's_order": {"agree": 1, "disagree": 0}, "mean_difference": -0.06, "mean_absolute_difference_as_percent_of_the_mean_size": 0.0, "mean_absolute_difference_in_changes_between_members_as_percent_of_their_mean_size": 0.0}}}, {"quantity": "shift from free SiMe2(NMe2)2's C bonded to 3 H and N, in eV", "methods_and_checks": ["Plane-wave PAW DFT in VASP 6.6.1, as the difference of total energies with and without a core hole, corrected on a surface for the hole's periodic images. Each functional takes the same structure, which r²SCAN+rVV10 in our DFT code relaxed, mostly from a learned potential's proposal. Each element's binding energies are tied to one measured line, so the functionals' agreement on their size shows little, and it's their changes between members that test them. The runs have a frozen core, and on our test molecules r²SCAN's 2p shifts of Al, Si, P and S were on average 6 to 7% larger than all-electron PySCF's, by up to 0.6 eV, and some metals' were off by as large a share or more. A small shift whose initial- and final-state parts nearly cancel can be off by a larger one. A member with unlike atoms of an element gives the sort that its note names. Unless the quantity names an element, that atom can be of another element from one member to the next, as the one that binds comes first. Outside metals each face has its own zero, its vacuum level, so a change of binding energy between faces includes that of their potentials, and spectra wouldn't show it as it stands. Members can differ in their site and coverage, and their own records have the known errors."], "members": [{"member": "α-cristobalite SiO₂(101) with 4.9 single silanols per nm²", "note": "1s of C in SiMe2(NMe2)2 (which has no bond to the surface), bonded to 3 H and N; counted from free SiMe2(NMe2)2's C bonded to 3 H and N; its sort is unchecked against measurements", "r²SCAN": 0.08, "HSE06": 0.08, "PBEsol": 0.04}, {"member": "amorphous SiO₂ with 4.1 OH per nm²", "note": "1s of C in SiMe2(NMe2)2 (which has no bond to the surface), bonded to 3 H and N; counted from free SiMe2(NMe2)2's C bonded to 3 H and N; its sort is unchecked against measurements", "r²SCAN": 0.38, "HSE06": 0.4, "PBEsol": 0.34}], "agreement": {"margin": 0.1, "all methods": {"on_each_member's_sign": {"agree": 1, "disagree": 0, "too_close_to_tell": 1}, "on_each_pair's_order": {"agree": 1, "disagree": 0}}, "HSE06 against r²SCAN": {"on_each_member's_sign": {"agree": 1, "disagree": 0, "too_close_to_tell": 1}, "on_each_pair's_order": {"agree": 1, "disagree": 0}, "mean_difference": 0.01, "mean_absolute_difference_as_percent_of_the_mean_size": 4.3, "mean_absolute_difference_in_changes_between_members_as_percent_of_their_mean_size": 6.7}, "PBEsol against r²SCAN": {"on_each_member's_sign": {"agree": 1, "disagree": 0, "too_close_to_tell": 1}, "on_each_pair's_order": {"agree": 1, "disagree": 0}, "mean_difference": -0.04, "mean_absolute_difference_as_percent_of_the_mean_size": 17.4, "mean_absolute_difference_in_changes_between_members_as_percent_of_their_mean_size": 0.0}}}, {"quantity": "shift from free SiMe2(NMe2)2's C bonded to 3 H and Si, in eV", "methods_and_checks": ["Plane-wave PAW DFT in VASP 6.6.1, as the difference of total energies with and without a core hole, corrected on a surface for the hole's periodic images. Each functional takes the same structure, which r²SCAN+rVV10 in our DFT code relaxed, mostly from a learned potential's proposal. Each element's binding energies are tied to one measured line, so the functionals' agreement on their size shows little, and it's their changes between members that test them. The runs have a frozen core, and on our test molecules r²SCAN's 2p shifts of Al, Si, P and S were on average 6 to 7% larger than all-electron PySCF's, by up to 0.6 eV, and some metals' were off by as large a share or more. A small shift whose initial- and final-state parts nearly cancel can be off by a larger one. A member with unlike atoms of an element gives the sort that its note names. Unless the quantity names an element, that atom can be of another element from one member to the next, as the one that binds comes first. Outside metals each face has its own zero, its vacuum level, so a change of binding energy between faces includes that of their potentials, and spectra wouldn't show it as it stands. Members can differ in their site and coverage, and their own records have the known errors."], "members": [{"member": "α-cristobalite SiO₂(101) with 4.9 single silanols per nm²", "note": "1s of C in SiMe2(NMe2)2 (which has no bond to the surface), bonded to 3 H and Si; counted from free SiMe2(NMe2)2's C bonded to 3 H and Si; its sort is unchecked against measurements", "r²SCAN": 0.46, "HSE06": 0.46, "PBEsol": 0.43}, {"member": "amorphous SiO₂ with 4.1 OH per nm²", "note": "1s of C in SiMe2(NMe2)2 (which has no bond to the surface), bonded to 3 H and Si; counted from free SiMe2(NMe2)2's C bonded to 3 H and Si; its sort is unchecked against measurements", "r²SCAN": 0.73, "HSE06": 0.73, "PBEsol": 0.69}], "agreement": {"margin": 0.1, "all methods": {"on_each_member's_sign": {"agree": 2, "disagree": 0}, "on_each_pair's_order": {"agree": 1, "disagree": 0}}, "HSE06 against r²SCAN": {"on_each_member's_sign": {"agree": 2, "disagree": 0}, "on_each_pair's_order": {"agree": 1, "disagree": 0}, "mean_difference": 0.0, "mean_absolute_difference_as_percent_of_the_mean_size": 0.0, "mean_absolute_difference_in_changes_between_members_as_percent_of_their_mean_size": 0.0}, "PBEsol against r²SCAN": {"on_each_member's_sign": {"agree": 2, "disagree": 0}, "on_each_pair's_order": {"agree": 1, "disagree": 0}, "mean_difference": -0.035, "mean_absolute_difference_as_percent_of_the_mean_size": 5.9, "mean_absolute_difference_in_changes_between_members_as_percent_of_their_mean_size": 3.7}}}]}